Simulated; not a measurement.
{"formula": "Y2PdIn8", "space_group": "P4/mmm", "property": "Bader charges", "method": {"name": "r²SCAN, with Bader's analysis of the density", "program": "our DFT code", "known_error": "In our tests on over 100 crystals, our DFT code's and VASP's mean charges of an element differed by 0.01 e in the median, and by about 0.3 e at most, in perchlorates, where our DFT code's match a calculation with all the electrons."}, "notes": ["Sites are numbered by element in the order of the structure's list, and are given only where an element's atoms differ by 0.05 e or more.", "A Bader charge is not an oxidation state: in a salt it's usually smaller, and in an alloy it also counts how the atoms share the space.", "Our own script averages the atoms' charges, and gives any maximum of the density on a bond between two like atoms of a non-metal or metalloid to those atoms.", "Electrons between the atoms, as in an electride, count as an atom's unless the density has a maximum there."], "structure": {"cell": {"a": 4.663, "c": 12.032}, "sites": [["Y", "2g", 0, 0, 0.3122], ["Pd", "1a", 0, 0, 0], ["In", "2e", 0, 0.5, 0.5], ["In", "2h", 0.5, 0.5, 0.3082], ["In", "4i", 0, 0.5, 0.1258]], "relaxed_in": "r²SCAN", "starting_structure": "a calculated one from the Open Quantum Materials Database"}, "values": {"mean_charges_e": {"Y": 1.47, "Pd": -0.87, "In": -0.26}, "charges_of_unlike_sites_e": {"In1": -0.5, "In2": -0.47, "In3": -0.03}, "mean_basin_volumes_Å3": {"Y": 17.2, "Pd": 21.3, "In": 25.7}}, "ground_state": {"method": "r²SCAN", "program": "our DFT code", "energy_above_hull_meV_per_atom": 2, "magnetic_order": "none"}, "run_times": {"this_property": ["Our DFT code, r²SCAN single point with Bader charges (11 atoms, 324 k-points): 29 s on 4 vCPUs (AMD EPYC)."]}}